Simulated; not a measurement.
{"formula": "TaNbFe", "space_group": "Ima2", "property": "plasma frequency and Fermi velocity", "method": {"name": "r²SCAN", "program": "The DFT code and BoltzTraP2 26.3.1", "known_error": "In our tests on 28 metals, its plasma frequencies missed the measured ones by 13% in the median and were mostly too high, most of all in the magnets Fe and FeSn, at 1.7 and 2.6 times the measured."}, "notes": ["BoltzTraP2 interpolated the bands from 1216 irreducible k-points. The sums over the Fermi surface are at 300 K, without spin–orbit coupling. The plasma frequency is Drude's, unscreened. All electrons are taken to have one mean free path λ, which isn't calculated. Correlations that make electrons heavier are left out.", "These are the figures of the magnetic order that is given, and can change much with that order.", "The remaining notes are on the crystal's structure and ground state.", "r²SCAN puts the magnetic metals Cr, Fe and Co too low in energy beside many of their compounds, so one that has been made can seem unstable, most of all where that element is among its competing phases.", "r²SCAN can give a metal moments that are too large, or that the real one lacks, and can choose the wrong order."], "values": {"plasma_frequency_eV": 2.77, "rms_fermi_velocity_1e5_m_per_s": 2.43, "resistivity_times_mean_free_path_1e-16_ohm_m2": 17.0, "lowest_plasma_frequency_eV": 2.74, "highest_plasma_frequency_eV": 2.83, "resistivity_times_mean_free_path_along_best_axis_1e-16_ohm_m2": 16.6, "resistivity_times_mean_free_path_along_worst_axis_1e-16_ohm_m2": 17.2}, "structure": {"cell": {"a": 4.959, "b": 6.185, "c": 6.185}, "sites": [["Ta", "4b", 0.25, 0.1594, 0], ["Nb", "4b", 0.25, 0.6608, 0.1798], ["Fe", "4a", 0, 0, 0.3401]], "relaxed_in": "r²SCAN", "starting_structure": "a calculated one from the Alexandria database"}, "ground_state": {"method": "r²SCAN", "program": "dft", "energy_above_hull_meV_per_atom": 88, "magnetic_order": "antiferromagnetic"}, "notes_on_the_results": {"notes": ["The plasma frequency is 2.83 eV along a, 2.76 along b and 2.74 along c, with a root mean square of 2.77. On their own k-mesh, these sums have 0.79 states per eV and atom at the Fermi level.", "The resistivity times λ is 16.6 × 10⁻¹⁶ Ω m² along a, 17.2 along b and 17.2 along c, with a harmonic mean of 17.0."]}, "run_times": {"this_property": ["r²SCAN single point with band energies, 9 runs (12 atoms, 480 k-points, spin-polarised): from 38 s (bands at 84 k-points) to 74 s (bands at 320 k-points) on 16 vCPUs (AMD EPYC), summing to 9.0 min.", "BoltzTraP2, band interpolation and Boltzmann transport, 4 runs (12 atoms, 20 bands): from 6 s (200 irreducible k-points) to 21 s (1,216 irreducible k-points) on 4 vCPUs (AMD EPYC), summing to 48 s.", "Together these used 2.5 vCPU-hours."]}}